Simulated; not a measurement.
{"formula": "MgSnF4", "space_group": "P-1", "property": "large polarons", "method": {"name": "r²SCAN, by Fröhlich's model and Feynman's solution of it, from the band masses, the Born charges and the vibrations at Γ", "program": "dft", "known_error": "In our tests on six simple semiconductors and halides, the electrons' coupling lay within 20% of the value that follows from measurements in five (listed by Devreese, arXiv:cond-mat/0004497) and was half of it in CuCl (whose measured phonon we took from memory), and holes, edges of d or f bands and compounds of Pb, Bi or Po weren't tested."}, "notes": ["Spin–orbit coupling is left out. Where an edge is made of the levels of Sn, other than s levels, it can change that carrier's mass severalfold, and the other values change with the mass.", "Masses are in electron masses, at the polar phonons' energy from each band edge, and α is the Fröhlich coupling. The model leaves out short-range forces, which can trap a carrier whatever its α.", "Here k is in the reciprocal vectors of the cell that is given.", "The remaining notes are on the crystal's structure and ground state.", "The gap of a halide in r²SCAN is typically 25 to 35% too narrow, by our tests."], "caution": "Some of these results are doubtful; see the notes after them.", "structure": {"cell": {"a": 4.967, "b": 5.423, "c": 6.6, "alpha": 73.39, "beta": 71.06, "gamma": 89.87}, "sites": [["Mg", "1a", 0, 0, 0], ["Mg", "1e", 0.5, 0.5, 0], ["Sn", "2i", 0.231, 0.7337, 0.5722], ["F", "2i", 0.0183, 0.9669, 0.3066], ["F", "2i", 0.1864, 0.4475, 0.298], ["F", "2i", 0.2425, 0.3382, 0.8856], ["F", "2i", 0.3367, 0.8193, 0.8846]], "relaxed_in": "r²SCAN", "starting_structure": "a calculated one from the Alexandria database"}, "values": {"electron_frohlich_coupling": 6.96, "electron_polaron_binding_meV": null, "electron_polaron_mass_m_e": null, "hole_frohlich_coupling": 8.45, "hole_polaron_binding_meV": null, "hole_polaron_mass_m_e": null, "mean_longitudinal_polar_phonon_meV": 40}, "ground_state": {"method": "r²SCAN", "program": "dft", "energy_above_hull_meV_per_atom": 27, "magnetic_order": "none"}, "notes_on_the_results": {"notes": ["ε∞ is 2.91 and ε₀ is 25.5, and 1/ε∞ − 1/ε₀, as a mean over directions, is 0.292. The longitudinal polar modes that screen most lie between 15 and 68 meV. One mean stands for them only roughly.", "Electrons, at a point near k = (−0.4, 0.3, 0.31): the conductivity mass is 1.2, and α uses ⟨√m⟩² = 1.5. Summed over the polar modes, α is 6.96, and with a mean phonon of 41 meV the length √(ħ/2mω) is 7.9 Å. The polaron is bound by 327 meV, and its mass is 69. With the band's anisotropy, the coupling is taken to add to the polaron's mass as α = 8.91 would in a round band. By direction and band, the masses run from about 0.55 to 7.3 or more, so one mass stands for them only roughly. The polaron's binding and mass count as no value, since so strongly coupled a carrier may well trap itself and hop, which a large polaron's model doesn't describe. Another valley at a point near k = (−0.05, 0.11, 0.48), 0.05 eV further from the gap, is left out.", "Holes, at Γ: the conductivity mass is 1.7, and α uses ⟨√m⟩² = 2.2. Summed over the polar modes, α is 8.45, and with a mean phonon of 41 meV the length √(ħ/2mω) is 6.5 Å. The polaron is bound by 426 meV, and its mass is 340. With the band's anisotropy, the coupling is taken to add to the polaron's mass as α = 11.25 would in a round band. By direction and band, the masses run from about 0.74 to 10 or more, so one mass stands for them only roughly. The polaron's binding and mass count as no value, since so strongly coupled a carrier may well trap itself and hop, which a large polaron's model doesn't describe.", "The remaining notes are on the crystal's structure and ground state.", "Learned potentials relaxed some other structures of this formula and put them higher, and DFT didn't calculate them, so one may still be lower."]}, "run_times": {"this_property": ["r²SCAN DFPT Γ-point phonons, permittivity and Born charges with their ground state (12 atoms, 60 k-points, further k-points of its own for the field's response): 19 s on 16 vCPUs (AMD EPYC).", "r²SCAN single point with band energies, 2 runs (12 atoms, 60 k-points): 7 s (bands at 189 k-points) and 10 s (bands at 393 k-points) on 16 vCPUs (AMD EPYC).", "r²SCAN single point with band energies, 4 runs (12 atoms, 60 k-points): from 8 s (bands at 1 k-point) to 8 s (bands at 15 k-points) on 4 vCPUs (AMD EPYC), summing to 32 s.", "Together these used 12 vCPU-minutes."]}}